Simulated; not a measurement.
{"series": "Knocking W, kicked with one shared ligand, off bare W(110), along the normal, after a modification (added Cl)", "what_changes": "the coverage, and with it the site", "about": "These values are gathered from the members' own records, and the series may have further members that aren't given here. A pair of members is compared in the methods that have both. The methods disagree on it if two put it in opposite orders, each by more than any stated margin, and it's otherwise too close to tell if one is within that margin. Signs are counted likewise. A percentage is null where the mean size is within the margin. Agreement between methods doesn't show that they're right.", "quantities": [{"quantity": "the least kick that takes it off, in eV", "methods_and_checks": ["Molecular dynamics in r²SCAN in VASP, on few k-points, with each threshold found to within 3%. Where surfaces are compared, each has one site, chosen for its few bonds to the host, and beside a foreign atom if any is. It needn't be the easiest site. A group's atoms all get the same velocity, and the threshold for a recoil of just one of them could be quite different. A sample was searched again in other functionals. Three thresholds in r²SCAN were checked against electron-beam damage. A threshold's largest part is the energy to free an atom, which was checked by 24 elements' cohesive energies, without zero-point or spin–orbit terms. In r²SCAN those are a mean of 0.36 eV (6%) off, and the differences between elements 0.51 eV (25%), of which 94% have the right sign. The three thresholds meet the marks that were set beforehand, but those differences miss theirs, of 20%, so a comparison between elemental solids is rough."], "members": [{"member": "1 in the cell, or 1.2 per nm²: WCl from atom 48, with 12 bonds to W", "note": "Its own record lists doubts.", "r²SCAN": 11.6}, {"member": "3 in the cell, or 3.5 per nm²: WCl from atom 56, with 12 bonds to W", "r²SCAN": 12.1}, {"member": "4 in the cell, or 4.7 per nm²: WCl from atom 50, with 13 bonds to Cl and W", "note": "It probably has to squeeze past another atom.", "r²SCAN": 13.1}, {"member": "6 in the cell, or 7.1 per nm²: WCl from atom 54, with 13 bonds to Cl and W", "note": "It probably has to squeeze past another atom.", "r²SCAN": 12.3}, {"member": "12 in the cell, or 14.2 per nm²: WCl from atom 49, with 13 bonds to Cl and W", "note": "The search was stopped unfinished, for want of computing time. A kick of 11.79 eV took the W off, as WCl₃. The threshold may be much lower. It probably has to squeeze past another atom."}]}, {"quantity": "the frozen removal energy, in eV", "methods_and_checks": ["In VASP, on few k-points. The energy to take the kicked atoms far away with every atom frozen, theirs and the slab's, as single points on the r²SCAN structure. The slab and the free atoms are each neutral, and each the lowest that a few starting spins led to. The other methods start from r²SCAN's electronic states, and only rVV10 has long-range dispersion. Nothing relaxes, so it's more than a desorption energy. It can't be measured."], "members": [{"member": "1 in the cell, or 1.2 per nm²: WCl from atom 48, with 12 bonds to W", "note": "Its own record lists doubts.", "r²SCAN": 10.79, "r²SCAN+rVV10": 11.33, "PBEsol": 12.08, "RPBE": 9.65}, {"member": "3 in the cell, or 3.5 per nm²: WCl from atom 56, with 12 bonds to W", "r²SCAN": 10.87, "r²SCAN+rVV10": 11.43, "PBEsol": 12.17, "RPBE": 9.72}, {"member": "4 in the cell, or 4.7 per nm²: WCl from atom 50, with 13 bonds to Cl and W", "r²SCAN": 10.35, "r²SCAN+rVV10": 10.94, "PBEsol": 11.75, "RPBE": 9.16}, {"member": "6 in the cell, or 7.1 per nm²: WCl from atom 54, with 13 bonds to Cl and W", "r²SCAN": 10.36, "r²SCAN+rVV10": 10.97, "PBEsol": 11.81, "RPBE": 9.16}, {"member": "12 in the cell, or 14.2 per nm²: WCl from atom 49, with 13 bonds to Cl and W", "r²SCAN": 9.51, "r²SCAN+rVV10": 10.17, "PBEsol": 10.9, "RPBE": 8.23}], "agreement": {"margin": 0.1, "all methods": {"on_each_member's_sign": {"agree": 5, "disagree": 0}, "on_each_pair's_order": {"agree": 8, "disagree": 0, "too_close_to_tell": 2}}, "r²SCAN+rVV10 against r²SCAN": {"on_each_member's_sign": {"agree": 5, "disagree": 0}, "on_each_pair's_order": {"agree": 8, "disagree": 0, "too_close_to_tell": 2}, "mean_difference": 0.592, "mean_absolute_difference_as_percent_of_the_mean_size": 5.7, "mean_absolute_difference_in_changes_between_members_as_percent_of_their_mean_size": 9.2}, "PBEsol against r²SCAN": {"on_each_member's_sign": {"agree": 5, "disagree": 0}, "on_each_pair's_order": {"agree": 8, "disagree": 0, "too_close_to_tell": 2}, "mean_difference": 1.37, "mean_absolute_difference_as_percent_of_the_mean_size": 13.2, "mean_absolute_difference_in_changes_between_members_as_percent_of_their_mean_size": 13.3}, "RPBE against r²SCAN": {"on_each_member's_sign": {"agree": 5, "disagree": 0}, "on_each_pair's_order": {"agree": 8, "disagree": 0, "too_close_to_tell": 2}, "mean_difference": -1.19, "mean_absolute_difference_as_percent_of_the_mean_size": 11.5, "mean_absolute_difference_in_changes_between_members_as_percent_of_their_mean_size": 10.4}}}]}